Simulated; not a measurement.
{"formula": "Zn3SnSb3", "space_group": "R-3", "property": "electric field gradients and quadrupole couplings", "method": {"name": "r²SCAN+rVV10", "program": "dft", "known_error": "In our tests on 74 crystals, 83 quadrupole couplings of various elements lay typically 10% from the measured ones, and within 25% four times in five, though small ones can be far off."}, "notes": ["The gradients are for atoms at rest. Vzz is the tensor's principal value of largest size. A coupling is the size of eQVzz/h, for the isotope's tabulated quadrupole moment Q (Stone, IAEA, INDC(NDS)-0833, 2021).", "Spin–orbit coupling is left out, which can move the gradients at and beside Sn and Sb. In our tests it moved some heavy elements' by next to nothing, and Bi's in Bi₂Se₃ by over half."], "caution": "Some of these results are doubtful; see the notes after them.", "structure": {"cell": {"a": 7.431, "c": 22.341}, "sites": [["Zn", "18f", 0.0058, 0.3243, 0.4632], ["Sn", "6c", 0, 0, 0.3367], ["Sb", "18f", 0.004, 0.3441, 0.5855]], "relaxed_in": "r²SCAN+rVV10", "starting_structure": "a calculated one from the Alexandria database"}, "values": {"sites": {"Zn": {"Vzz_1e21_V_per_m2": -2.01, "asymmetry": 0.61, "isotope": "67Zn", "quadrupole_coupling_size_MHz": 5.93, "highest_NQR_line_MHz": 1.67}, "Sn": {"Vzz_1e21_V_per_m2": 1.64, "asymmetry": 0.0}, "Sb": {"Vzz_1e21_V_per_m2": 4.91, "asymmetry": 0.73, "Vzz_axis": "at 83° to its shortest bond (to Zn)", "isotope": "121Sb", "quadrupole_coupling_size_MHz": 64.4, "highest_NQR_line_MHz": 17.8}}}, "ground_state": {"method": "r²SCAN+rVV10", "program": "dft", "energy_above_hull_meV_per_atom": 98, "magnetic_order": "none"}, "notes_on_the_results": {"notes": ["By Löwdin's projections, Sb's p orbital along the axis of Vzz holds 1.31 electrons, and the two across it 1.38 each on average. These counts move charge from anions to cations, so they compare only between sites with like neighbours, and to about 0.03 electron. In our tests an imbalance of under 0.2 electron followed the gradient poorly.", "At Zn and Sn, a coarser mesh of k-points may change the gradient by up to a quarter, or by 0.04 × 10²¹ V/m² where it is small."]}, "run_times": {"this_property": ["r²SCAN+rVV10 single point with electric field gradients, 2 runs (14 atoms): 14 s (320 k-points) and 17 s (648 k-points) on 16 vCPUs (AMD EPYC).", "r²SCAN+rVV10 single point (14 atoms, 320 k-points): 33 s on 16 vCPUs (Intel Xeon).", "Together these used 17 vCPU-minutes."]}}